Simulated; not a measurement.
{"formula": "Ga2SbP", "space_group": "I-42d", "property": "relaxed structure and formation energy", "method": {"name": "r²SCAN", "program": "dft", "known_error": "On compounds other than oxides and halides in our tests, it missed measured formation enthalpies by 0.06 eV per atom and volumes by 1.6% on average."}, "notes": ["A learned potential took the relaxation's first steps, and DFT finished it. No distortion of lower symmetry was looked for, except any that an order of spins or orbitals brings, so the crystal may be unstable against one.", "The values with spin–orbit coupling rest on a further run, with no atom moved. All the others leave it out.", "The hull is built from a list of measured and predicted phases of these elements, in the same method. Most of those were relaxed by a learned potential and then loosely by DFT, which in a few left the potential's cell as it was.", "Our list of phases has no other structure of this formula, so none was compared.", "The gap in r²SCAN is typically 20 to 30% too narrow, by our tests.", "With spin–orbit coupling a gap in r²SCAN is usually too narrow, so it needn't be nearer the real one than the gap without."], "values": {"formation_energy_eV_per_atom": -0.343, "energy_above_hull_meV_per_atom": 37, "cohesive_energy_eV_per_atom": 3.25, "band_gap_eV": 1.23, "gap_is_direct": true, "least_direct_gap_eV": 1.23, "density_g_per_cm3": 5.03, "volume_Å3_per_atom": 24.12, "magnetic_order": "none", "formation_energy_with_spin_orbit_eV_per_atom": -0.343, "band_gap_with_spin_orbit_eV": 1.13, "least_direct_gap_with_spin_orbit_eV": 1.14, "dimensions_of_bonding": 3, "is_polar": false, "nearest_neighbours_Å": {"Ga–P": 2.38, "Ga–Sb": 2.63}, "neighbours": {"Ga": "2 P at 2.38 Å (118° apart) and 2 Sb at 2.63 Å", "Sb": "4 Ga at 2.63 Å [tetrahedron, angles 107 to 114°]", "P": "4 Ga at 2.38 Å [PGa₄ tetrahedron]"}, "shortest_distances_of_other_pairs_Å": {"Ga–Ga": 3.8}, "lowest_mixture_of_other_formulas": [{"formula": "GaP", "space_group": "F-43m", "share_of_atoms": 0.5, "formation_energy_eV_per_atom": -0.526, "structure_is_from": "the Materials Project"}, {"formula": "GaSb", "space_group": "F-43m", "share_of_atoms": 0.5, "formation_energy_eV_per_atom": -0.235, "structure_is_from": "the Materials Project"}], "energy_above_that_mixture_meV_per_atom": 37}, "structure": {"cell": {"a": 5.795, "c": 11.493}, "sites": [["Ga", "8d", 0.2872, 0.25, 0.125], ["Sb", "4a", 0, 0, 0], ["P", "4b", 0, 0, 0.5]], "relaxed_in": "r²SCAN", "before_relaxation": {"source": "a calculated one from the Alexandria database", "space_group": "I-42d", "cell": {"a": 5.859, "c": 11.609}, "sites": [["Ga", "8d", 0.2879, 0.25, 0.125], ["Sb", "4a", 0, 0, 0], ["P", "4b", 0, 0, 0.5]]}}, "notes_on_the_results": {"notes": ["The formation energy is relative to α-Ga, rhombohedral Sb and black P (measured enthalpies start from red P or else from white P, which lies higher).", "No moments survive from a start with parallel spins.", "The band gap is direct, at Γ. The conduction bands are as low at the zone-boundary point k = (0.5, 0.5, 0), to within 0.01 eV. Here k is in the reciprocal axes of the conventional cell."]}, "run_times": {"relaxation_and_ground_state": ["The learned potential PET-MAD, first guess at the structure, which DFT may not use (8 atoms): 11 s on 4 vCPUs (AMD EPYC).", "r²SCAN single point, 3 runs (8 atoms): from 4 s (32 k-points) to 14 s (75 k-points, spin-polarised) on 4 vCPUs (AMD EPYC), summing to 23 s.", "r²SCAN relaxation (8 atoms, 75 k-points, 4 steps): 13 s on 4 vCPUs (AMD EPYC).", "r²SCAN single point with band energies, 2 runs (8 atoms, 75 k-points): 6 s (bands at 18 k-points) and 10 s (bands at 49 k-points) on 4 vCPUs (AMD EPYC).", "r²SCAN+SOC single point with band energies (8 atoms, 32 k-points, bands at 9 k-points): 22 s on 4 vCPUs (AMD EPYC).", "r²SCAN+SOC single point with band energies (8 atoms, 32 k-points, with a search for the band edges): 61 s on 16 vCPUs (AMD EPYC).", "Together these used 22 vCPU-minutes."]}}